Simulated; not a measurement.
{"formula": "ZrCrP", "space_group": "I4/mmm", "property": "optical response and colour of a metal", "method": {"name": "r²SCAN", "program": "dft", "known_error": "In our tests on 21 metals, its reflectance near 633 nm missed the measured one by 4 percentage points in the median, but by 19 to 28 in copper, TiN and AuAl₂, and in an earlier test by 38 in VN."}, "notes": ["The spectrum is that of independent particles, without local fields or spin–orbit coupling. The free electrons' damping isn't calculated, but taken as 0.1 eV. The transitions between bands are smeared by 0.1 eV, and their lifetimes, which would smooth peaks and dips, are left out.", "A reflectance is a flat surface's at normal incidence, and the colour is that of its mirror reflection in daylight. They and ε are means over polarisations. The film is free-standing and has that mean ε, and the sunlight is AM1.5G. The sphere is far smaller than the wavelength, and a value for a range is a mean over photon energy.", "These are the figures of the magnetic order that is given, and can change much with that order. The plasma energy and colour can be far off if the moments are false.", "The lowest plasmon is taken as the first energy at which ε₁ rises through zero with an ε₂ under 2, or under 5 if that zero is sharp. The strongest peak of energy loss can lie far higher. Over 8 eV ε₁ often grazes zero, so the plasmon can be many eV wide, and another zero could have counted. Its energy hasn't been tested against measurement.", "The remaining notes are on the crystal's structure and ground state.", "r²SCAN puts the magnetic metals Cr, Fe and Co too low in energy beside many of their compounds, so one that has been made can seem unstable, most of all where that element is among its competing phases.", "r²SCAN can give a metal moments that are too large, or that the real one lacks, and can choose the wrong order.", "r²SCAN's large moments on Cr made several metals' volumes over 5% too large in our tests."], "caution": "The crystal's structure or ground state is in some doubt; see the notes after the results.", "structure": {"cell": {"a": 3.69, "c": 13.632}, "sites": [["Zr", "4e", 0, 0, 0.1746], ["Cr", "4c", 0, 0.5, 0], ["P", "4e", 0, 0, 0.3764]], "relaxed_in": "r²SCAN", "starting_structure": "a calculated one from the Alexandria database"}, "values": {"unscreened_plasma_energy_of_free_electrons_eV": 3.16, "least_unscreened_plasma_energy_over_polarisations_eV": 2.87, "polarisation_of_plasmon_and_onset": "across c", "lowest_plasmon_eV": 19.29, "interband_onset_eV": null, "reflectance_percent": {"450 nm": 48, "550 nm": 53, "633 nm": 56, "650 nm": 55}, "permittivity_at_633_nm": {"ε1": 4.7, "ε2": 26}, "interband_ε2": {"0.5 eV": 44, "0.75 eV": 29, "1 eV": 24, "1.25 eV": 24, "1.5 eV": 23, "2 eV": 25, "3 eV": 15, "5 eV": 12}, "colour_CIELAB": {"L*": 78, "a*": 0, "b*": 4, "C*": 4}, "sunlight_absorbed_by_an_opaque_piece_percent": 47, "daylight_through_a_10_nm_film_percent": 20, "width_of_hyperbolic_range_eV": 0.0, "absorption_of_a_small_sphere_in_water_um2_per_um3": {"400 to 700 nm": 13, "700 to 1350 nm": 4.3}, "mean_interband_ε2_from_800_to_2500_nm": 28}, "ground_state": {"method": "r²SCAN", "program": "dft", "energy_above_hull_meV_per_atom": 56, "magnetic_order": "antiferromagnetic"}, "notes_on_the_results": {"notes": ["The free electrons' plasma energy is 3.16 eV (3.3 across c and 2.9 along c). The plasmon is given for light polarised across c, where the crystal conducts best. That polarisation's ε₁ first rises through zero at 0.74 eV, but with an ε₂ of 30 that is too damped to count as a plasmon. The lowest zero that is sharp, or has little loss, is the plasmon at 19.29 eV.", "Up to 8 eV, the mean ε₂ of the transitions between bands has local peaks of 12 at 5.0 eV and 10 at 7.0 eV. For light polarised across c, the ε₂ of the transitions between bands is already over 1 at 0.3 eV, the lowest energy that is looked at, so no onset is given. A clear window, in which it stays under 1 just above the plasmon, is looked for only where the plasmon lies under 5 eV.", "At 633 nm, depending on the polarisation, it reflects 55% across c and 57% along c, a contrast of 2 points.", "The absorption of a small sphere of it in water has no strong, clear peak between 0.5 and 5 eV, but rises to 38 μm² per μm³ by 5 eV. The sphere's plasmon needs ε₁ near −3.5 and a small ε₂.", "From 2.78 eV to 3.95 eV, ε₁ is negative for one polarisation and positive for another, and that is the widest of several such stretches. But to count as hyperbolic it has to be larger in size than ε₂ in both, and no such range is 0.05 eV wide. Within that stretch it comes nearest at 3.87 eV, where ε is 0.86 + 11i across c and −0.84 + 10i along c.", "The remaining notes are on the crystal's structure and ground state.", "The crystal's relaxation began in space group Fmm2 with 6 atoms in the primitive cell, and ended within 0.03 Å of the higher symmetry of space group I4/mmm.", "Another structure of this formula, one from the Materials Project in space group Pnma, lies 34 meV per atom below the crystal."]}, "run_times": {"this_property": ["r²SCAN single point with independent-particle optics (6 atoms, 1,024 k-points, 512-point k-mesh for the optics, 82 bands, k·p interpolation between the k-points, spin-polarised): 60 s on 16 vCPUs (Intel Xeon)."]}}